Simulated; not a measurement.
{"formula": "MgAl2TeS6", "space_group": "C2/c", "property": "relaxed structure and formation energy", "method": {"name": "r²SCAN", "program": "dft", "known_error": "On compounds other than oxides and halides in our tests, it missed measured formation enthalpies by 0.06 eV per atom and volumes by 1.6% on average. Its competing phases and elements may have used any of our builds. Put on one zero, their energies agreed within 0.13 meV per atom in nine of ten, but about one magnetic run in fifty ended in another state."}, "notes": ["A learned potential took the relaxation's first steps, and DFT finished it. No distortion of lower symmetry was looked for, except any that an order of spins or orbitals brings, so the crystal may be unstable against one.", "The values with spin–orbit coupling rest on a further run, with no atom moved. All the others leave it out.", "The hull is built from a list of measured and predicted phases of these elements, in the same method. Most of those were relaxed by a learned potential and then loosely by DFT, which in a few left the potential's cell as it was.", "A label such as S1 counts that element's sites, in the structure's order.", "The formation energy is relative to hcp Mg, fcc Al, trigonal Te and orthorhombic S₈.", "Our list of phases has no other structure of this formula, so none was compared.", "The gap in r²SCAN is typically 20 to 30% too narrow, by our tests."], "values": {"formation_energy_eV_per_atom": -0.907, "energy_above_hull_meV_per_atom": 74, "cohesive_energy_eV_per_atom": 3.8, "band_gap_eV": 1.79, "gap_is_direct": false, "least_direct_gap_eV": 1.9, "density_g_per_cm3": 3.06, "volume_Å3_per_atom": 21.6, "magnetic_order": "none", "formation_energy_with_spin_orbit_eV_per_atom": -0.903, "band_gap_with_spin_orbit_eV": 1.74, "least_direct_gap_with_spin_orbit_eV": 1.84, "dimensions_of_bonding": 3, "is_polar": false, "nearest_neighbours_Å": {"Al–S": 2.23, "Mg–S": 2.5, "Te–S": 2.5}, "neighbours": {"Mg": "6 S (2 at 2.50, 2 at 2.61 and 2 at 2.67 Å) [MgS₆ octahedron, angles 79 to 114°]", "Al": "4 S (2 at 2.23, 1 at 2.24 and 1 at 2.34 Å) [AlS₄ tetrahedron, angles 103 to 113°]", "Te": "4 S (2 at 2.50 and 2 at 2.64 Å)", "S1": "1 Al at 2.34 Å, 1 Te at 2.50 Å and 2 Mg at 2.61 and 2.67 Å", "S2": "1 Al at 2.23 Å, 1 Mg at 2.50 Å and 1 Te at 2.64 Å", "S3": "2 Al at 2.23 and 2.24 Å (122° apart)"}, "shortest_distances_of_other_pairs_Å": {"Al–Al": 3.9, "Mg–Mg": 3.95}, "lowest_mixture_of_other_formulas": [{"formula": "MgAl2S4", "space_group": "Pnma", "share_of_atoms": 0.7, "formation_energy_eV_per_atom": -1.401, "structure_is_from": "the Materials Project"}, {"formula": "S", "share_of_atoms": 0.2}, {"formula": "Te", "share_of_atoms": 0.1}], "energy_above_that_mixture_meV_per_atom": 74}, "structure": {"cell": {"a": 12.347, "b": 10.736, "c": 6.716, "beta": 103.91}, "sites": [["Mg", "4e", 0, 0.097, 0.25], ["Al", "8f", 0.1971, 0.4074, 0.248], ["Te", "4e", 0, 0.7339, 0.25], ["S", "8f", 0.1082, 0.0951, 0.6358], ["S", "8f", 0.1354, 0.2234, 0.112], ["S", "8f", 0.1393, 0.4331, 0.5367]], "relaxed_in": "r²SCAN", "before_relaxation": {"source": "a calculated one from the Alexandria database", "space_group": "C2/c", "cell": {"a": 12.404, "b": 10.824, "c": 6.721, "beta": 103.54}, "sites": [["Mg", "4e", 0, 0.0984, 0.25], ["Al", "8f", 0.1971, 0.407, 0.253], ["Te", "4e", 0, 0.7333, 0.25], ["S", "8f", 0.1082, 0.0937, 0.6354], ["S", "8f", 0.1359, 0.2245, 0.1122], ["S", "8f", 0.1392, 0.4318, 0.545]]}}, "notes_on_the_results": {"notes": ["Through its 6 S, Mg shares edges with 2 Mg and 3 Te, and corners with 6 Al. Through its 4 S, Al shares corners with 3 Mg, 2 Al (Al–S–Al 122°) and 2 Te. Through its 4 S, Te shares edges with 3 Mg, and corners with 4 Al.", "No moments survive from a start with parallel spins.", "The band gap is indirect, from a point near k = (1.01, 0, −0.35) to a point near k = (0.49, 0.03, 0.41). At their nearest, the two edges' k-points lie 0.26 Å⁻¹ apart. The least direct gap lies at a point near k = (0.7, 0, −0.52). Here k is in the reciprocal axes of the conventional cell."]}, "run_times": {"relaxation_and_ground_state": ["The learned potential PET-MAD, first guess at the structure, which DFT may not use (20 atoms): 19 s on 4 vCPUs (AMD EPYC).", "r²SCAN single point, 2 runs (20 atoms): 8 s (30 k-points, spin-polarised) and 10 s (105 k-points) on 16 vCPUs (AMD EPYC).", "r²SCAN single point (20 atoms, 18 k-points): 10 s on 4 vCPUs (AMD EPYC).", "r²SCAN relaxation (20 atoms, 30 k-points, 8 steps): 12 s on 16 vCPUs (AMD EPYC).", "r²SCAN single point with band energies, 3 runs (20 atoms, 30 k-points): from 13 s (bands at 82 k-points) to 40 s (bands at 51 k-points) on 16 vCPUs (AMD EPYC), summing to 73 s.", "r²SCAN+SOC single point with band energies (20 atoms, 18 k-points, bands at 15 k-points): 16 s on 16 vCPUs (AMD EPYC).", "Together these used 34 vCPU-minutes."]}}